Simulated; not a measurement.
{"formula": "TiAuGa", "space_group": "Immm", "property": "plasma frequency and Fermi velocity", "method": {"name": "r²SCAN", "program": "The DFT code and BoltzTraP2 26.3.1", "known_error": "In our tests on 28 metals, its plasma frequencies missed the measured ones by 13% in the median and were mostly too high, most of all in the magnets Fe and FeSn, at 1.7 and 2.6 times the measured."}, "notes": ["BoltzTraP2 interpolated the bands from 2108 irreducible k-points. The sums over the Fermi surface are at 300 K, without spin–orbit coupling, averaged over magnetic domains. The plasma frequency is Drude's, unscreened. All electrons are taken to have one mean free path λ, which isn't calculated. Correlations that make electrons heavier are left out.", "These are the figures of the magnetic order that is given, and can change much with that order.", "The remaining notes are on the crystal's structure and ground state.", "r²SCAN can give a metal moments that are too large, or that the real one lacks, and can choose the wrong order."], "caution": "The crystal's structure or ground state is in some doubt; see the notes after the results.", "values": {"plasma_frequency_eV": 2.71, "rms_fermi_velocity_1e5_m_per_s": 3.3, "resistivity_times_mean_free_path_1e-16_ohm_m2": 24.8, "lowest_plasma_frequency_eV": 1.99, "highest_plasma_frequency_eV": 3.58, "resistivity_times_mean_free_path_along_best_axis_1e-16_ohm_m2": 15.4, "resistivity_times_mean_free_path_along_worst_axis_1e-16_ohm_m2": 42.1}, "structure": {"cell": {"a": 4.372, "b": 5.833, "c": 7.697}, "sites": [["Ti", "4g", 0, 0.2547, 0], ["Au", "4i", 0, 0, 0.326], ["Ga", "4j", 0.5, 0, 0.1618]], "relaxed_in": "r²SCAN", "starting_structure": "a calculated one from the Alexandria database"}, "ground_state": {"method": "r²SCAN", "program": "dft", "energy_above_hull_meV_per_atom": 31, "magnetic_order": "antiferromagnetic"}, "notes_on_the_results": {"notes": ["The plasma frequency is 3.58 eV along b, 2.29 along c and 1.99 along a, with a root mean square of 2.71. On their own k-mesh, these sums have 0.42 states per eV and atom at the Fermi level.", "The resistivity times λ is 15.4 × 10⁻¹⁶ Ω m² along b, 31.1 along c and 42.1 along a, with a harmonic mean of 24.8.", "The remaining notes are on the crystal's structure and ground state.", "The crystal lies 31 meV per atom above another structure of this formula, one from our own calculations in space group P6_3mc.", "In its magnetic order, a distortion strains the crystal by up to 0.2% and shifts atoms by up to 0.01 Å, which is averaged out in the structure that is given."]}, "run_times": {"this_property": ["r²SCAN single point with band energies, 9 runs (12 atoms, 504 k-points, spin-polarised): from 37 s (bands at 112 k-points) to 1.8 min (bands at 702 k-points) on 16 vCPUs (Intel Xeon), summing to 12 min.", "BoltzTraP2, band interpolation and Boltzmann transport, 4 runs (12 atoms, 14 bands): from 5 s (112 irreducible k-points) to 26 s (2,108 irreducible k-points) on 4 vCPUs (AMD EPYC), summing to 44 s.", "Together these used 3.1 vCPU-hours."]}}